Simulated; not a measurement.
{"formula": "Fe3AgN", "space_group": "Pm-3m", "property": "band gap", "method": {"name": "HSE06, without phonons or spin–orbit coupling", "program": "dft", "known_error": "In our tests HSE06 left no gap in two magnets that are measured to have one of about 1 eV or more."}, "notes": ["The calculation keeps the crystal's symmetry, so it could miss a gap that needs orbitals or charges to order, or atoms to pair.", "The remaining notes are on the crystal's structure and ground state.", "r²SCAN can give a metal moments that are too large, or that the real one lacks, and can choose the wrong order."], "caution": "Some of these results are doubtful; see the notes after them.", "values": {"band_gap_eV": 0.0}, "structure": {"cell": {"a": 3.879}, "sites": [["Fe", "3c", 0, 0.5, 0.5], ["Ag", "1a", 0, 0, 0], ["N", "1b", 0.5, 0.5, 0.5]], "relaxed_in": "r²SCAN", "starting_structure": "a calculated one from the Alexandria database"}, "ground_state": {"method": "r²SCAN", "program": "dft", "energy_above_hull_meV_per_atom": 117, "band_gap_eV": 0.0, "magnetic_order": "ferromagnetic"}, "notes_on_the_results": {"notes": ["Neither spin has a gap at the Fermi level in HSE06.", "HSE06's state is the lower of two that were found with the d or f orbitals filled differently, by 44 meV per atom."]}, "run_times": {"this_property": ["HSE06 single point with band energies (5 atoms, 256 k-points, bands at 4 k-points, spin-polarised): 2.3 min on 16 vCPUs (AMD EPYC).", "PBEsol+U single point (5 atoms, 54 k-points, spin-polarised): 4 s on 4 vCPUs (AMD EPYC).", "PBEsol+U search for the lowest filling of the orbitals (5 atoms, 54 k-points, spin-polarised, light settings): 44 s on 4 vCPUs (AMD EPYC).", "PBEsol+U single point (5 atoms, 54 k-points, spin-polarised): 5 s on 4 vCPUs (AMD EPYC).", "HSE06 single point with band energies (5 atoms, 256 k-points, bands at 4 k-points, spin-polarised): 35 s on 16 vCPUs (AMD EPYC).", "Together these used 49 vCPU-minutes."]}}